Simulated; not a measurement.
{"formula": "SrPt3P", "space_group": "P4/nmm", "property": "surface energy and work function", "of": {"face": "(0 0 1)", "terminations": ["Pt, with 2 Sr at 0.74 Å beneath it as cut", "P, with 4 Pt at 1.21 Å beneath it as cut"]}, "method": {"name": "r²SCAN on a slab", "program": "dft", "known_error": "In our r²SCAN tests, work functions were 0.2 eV too low on average and up to 0.7 (37 faces of 16 crystals), and five elements' mean surface energies within 21% of measurement; compounds' are untested."}, "notes": ["The surface stress is rough: in our test on one face of a metal, it went from 0.8 to 1.9 N/m with the mesh and the thickness.", "The cut breaks 23.5 Sr–Pt (3.40 Å), 11.8 Pt–Pt (2.85 Å), 11.8 Sr–P (3.28 Å) and 2.9 Pt–P (2.24 Å) bonds per nm², for the two new faces together.", "The slab's two sides differ, so its energy and stress are their means, and any pair of numbers is in the order of the terminations.", "The slab is bare and stoichiometric. A learned potential (PET-OMat) chose its cut and starting positions, from which r²SCAN relaxed it, with its middle held. A reconstruction may have been missed, and no other thickness was tried.", "The values leave out spin–orbit coupling."], "values": {"mean_surface_energy_J_per_m2": 1.39, "work_function_eV": [3.6, 5.29], "mean_tensile_surface_stress_averaged_over_directions_N_per_m": 0.6, "outer_atoms_move_out_from_slab_middle_A": [{"Pt": -0.07}, {"P": -0.35}]}, "structure": {"origin_choice": 2, "cell": {"a": 5.834, "c": 5.416}, "sites": [["Sr", "2a", 0.75, 0.25, 0], ["Pt", "2c", 0.25, 0.25, 0.1367], ["Pt", "4e", 0, 0, 0.5], ["P", "2c", 0.25, 0.25, 0.724]], "relaxed_in": "r²SCAN", "starting_structure": "a calculated one from the Materials Cloud three-dimensional crystals database, as copied in the data set Massive Atomic Diversity", "slab": {"atoms": 30, "thickness_A": 16.2, "surface_cell": {"a": 5.83, "b": 5.83, "gamma": 90.0}}}, "ground_state": {"method": "r²SCAN", "program": "dft", "energy_above_hull_meV_per_atom": 0, "magnetic_order": "none"}, "run_times": {"this_property": ["The learned potential PET-OMat, first guess at the structure, which DFT may not use (10 atoms): 8 s on 4 vCPUs (AMD EPYC).", "The learned potential PET-OMat, screening and relaxations of candidate slabs, 3 runs (at most 112 atoms): from 61 s (1 face) to 4.0 min (13 faces) on 16 vCPUs (AMD EPYC), summing to 6.2 min.", "r²SCAN relaxation in a fixed cell, 3 runs (cell with vacuum): from 37 s (30 atoms, 49 k-points, 5 steps) to 4.8 min (60 atoms, 28 k-points, 6 steps) on 16 vCPUs, summing to 7.1 min.", "r²SCAN single point, 6 runs: from 13 s (10 atoms, 1,200 k-points) to 2.2 min (60 atoms, 50 k-points, cell with vacuum) on 16 vCPUs (AMD EPYC), summing to 5.2 min.", "Together these used 5.0 vCPU-hours.", "These runs were for 3 cuts of its faces together."]}}